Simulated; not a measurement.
{"formula": "Sb2Se3", "space_group": "Pnma", "property": "point defect", "of": {"defect": "Sb on Se's site", "site": ["Se", "4c", 0.1109, 0.25, 0.961]}, "method": {"name": "HSE06 supercell at one k-point, with the atoms held where r²SCAN+rVV10 left them after a search in PBEsol, and corrected for its size", "program": "VASP 6.6.1, with our DFT code for the band gap and the permittivities, our DFT code for the step to the valence-band top, and pydefect 0.10.1 for the correction", "known_error": "This sort of defect wasn't checked systematically, but donors' levels deeper than 0.1 eV were 0.3 eV from measured ones on average, and anion vacancies' 0.5 eV. Any check of this hybrid's levels against measurement, here or in the notes, used r²SCAN's step from the supercell's highest filled level to the valence-band top. None was repeated with the hybrid's own step, which is used here. That step is calculated in our DFT code, and is taken to be the same in VASP."}, "notes": ["Charges from +1 to −1 were calculated, in a supercell of 60 atoms whose images lie 11.5 Å apart. There, at one mean-value k-point, away from Γ, VASP relaxed 13 defect structures with PBEsol, and then, with r²SCAN+rVV10, the best at each charge that the defect held. A relaxation stops, often at its first step in the second functional, once it is predicted to gain under 4 meV more in the first or 8 meV in the second, and that gain is counted. One that runs out of steps may have up to 50 meV left. The size correction (after Kumagai and Oba) uses a static permittivity of 11.5 to 16.3 by axis. Of three sites it is on the one that is lowest at a charge of −1, by 0.02 and 0.38 eV in PBEsol. Its other charges were started only there, and on another site its levels may differ.", "Only the nearest neighbours are listed, so longer bonds may be left out.", "The remaining notes are on the crystal's structure and ground state.", "A crystal with this formula and space group has been made, but this one began from another, predicted structure, and needn't have the same arrangement of atoms.", "Without spin–orbit coupling, a narrow gap in r²SCAN+rVV10 of a compound of Sb, Te, Hg or Tl can be too wide as well as too narrow."], "caution": "Some of these results are doubtful; see the notes after them.", "structure": {"cell": {"a": 12.557, "b": 3.818, "c": 12.446}, "sites": [["Sb", "4c", 0.0339, 0.25, 0.2383], ["Sb", "4c", 0.2453, 0.25, 0.442], ["Se", "4c", 0.1109, 0.25, 0.961], ["Se", "4c", 0.2403, 0.25, 0.2336], ["Se", "4c", 0.485, 0.25, 0.8837]], "relaxed_in": "r²SCAN+rVV10", "starting_structure": "a calculated one from the Alexandria database"}, "values": {"host_band_gap_eV": 0.89, "stable_charges": [1, 0, -1], "transition_levels": [{"charges": "+1/0", "above_valence_band_eV": null, "below_conduction_band_eV": null}, {"charges": "0/-1", "above_valence_band_eV": null, "below_conduction_band_eV": null}]}, "ground_state": {"method": "r²SCAN+rVV10", "program": "our DFT code", "energy_above_hull_meV_per_atom": 67, "magnetic_order": "none"}, "notes_on_the_results": {"notes": ["The perfect crystal gains by a distortion that a defect or a carrier set off in another calculation, so it is probably unstable at 0 K, and these numbers are for the undistorted form.", "VASP then ran HSE06 on three of the defect's structures and on the perfect cell, with the atoms held. Those are the states that were stable in r²SCAN or might become so, and the hybrid hasn't tested any other charge. The valence-band top is the perfect cell's highest level, moved by HSE06's own step from its k-point to the true top, and the gap of 0.9 eV is HSE06's by our DFT code. These values leave out spin–orbit coupling, which narrows the ground state's gap by 0.07 eV. The step from the perfect cell's highest filled level to the valence-band top is 0.24 eV, by two HSE06 runs in our DFT code on r²SCAN+rVV10's structures: the perfect supercell at its one k-point, and the crystal's own cell on a k-mesh. Having only one k-point shifts that level, usually downwards through the exact exchange, and counting the step from it cancels that error.", "As the Fermi level rises through the gap, the defect's charge goes from +1 to 0, then −1.", "At a charge of −1, it has 5 Sb at 2.86 to 3.43 Å and 2 Se at 3.28 to 3.32 Å, where Se had 3 Sb at 2.64 to 3.58 Å and 1 Se at 3.51 Å, and lies 0.4 Å off the site. At a charge of 0, with one unpaired electron and 41% of the atoms' spin on one Sb, it has 4 Sb at 2.86 to 3.44 Å and 2 Se at 3.33 to 3.36 Å, where Se had 3 Sb at 2.64 to 3.62 Å and 2 Se at 3.51 Å, and lies 0.3 Å off the site. At a charge of +1, it has 1 Se at 2.65 Å and 2 Sb at 2.90 Å, where Se had 2 Sb at 2.64 Å, and lies 0.5 Å off the site, and one Sb atom has moved 1.1 Å off its site.", "The charge 0 came out stable by no more than this method's error, so it may not be stable at all.", "With two or more holes, this defect may have a lower structure than the search found, since the atoms around it can then bond or move in more ways than were tried. So the values that this is likeliest to change aren't given, and the others are for the structures that were found.", "The remaining notes are on the crystal's structure and ground state.", "The crystal lies 67 meV per atom above another structure of this formula, a measured one (COD 1537807) in space group Pnma too but with its atoms arranged differently."]}, "run_times": {"this_property": ["Our DFT code, r²SCAN single point (20 atoms, 20 k-points): 20 s on 4 vCPUs (AMD EPYC).", "Our DFT code, r²SCAN single point (20 atoms, 90 k-points): 13 s on 16 vCPUs (AMD EPYC).", "Our DFT code, r²SCAN single point with band energies (20 atoms, 40 k-points, bands at 74 k-points): 32 s on 16 vCPUs (AMD EPYC).", "Our DFT code, r²SCAN single point with band energies, 2 runs (20 atoms, bands at 4 k-points): 17 s (32 k-points) and 30 s (40 k-points) on 4 vCPUs (AMD EPYC).", "Our DFT code, HSE06 single point with band energies (20 atoms, 32 k-points, bands at 1 k-point): 3.0 min on 32 vCPUs (AMD EPYC).", "Our DFT code, r²SCAN DFPT Γ-point phonons, permittivity and Born charges with their ground state (20 atoms, 90 k-points, further k-points of its own for the field's response): 4.6 min on 16 vCPUs (Intel Xeon).", "pydefect, finite-size charge corrections, 14 runs: 2 to 3 s each on 4 vCPUs, summing to 30 s.", "Our DFT code, HSE06 single point of the perfect supercell for the step to the valence-band top (60 atoms, 1 k-point): 74 s on 16 vCPUs (Intel Xeon).", "Our DFT code, HSE06 single point with band edges for the step to the valence-band top (20 atoms, 28 k-points): 2.1 min on 16 vCPUs (Intel Xeon).", "Its runs, timed or not, include those on the perfect crystal, and the semilocal search for the defect's structures."]}}